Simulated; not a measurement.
{"formula": "YIrAl", "space_group": "Pnma", "property": "surface energy and work function", "of": {"face": "(0 0 1)", "termination": "Y, with Ir at 0.46 Å beneath it as cut"}, "method": {"name": "r²SCAN on a slab", "program": "dft", "known_error": "In our r²SCAN tests, work functions were 0.2 eV too low on average and up to 0.7 (37 faces of 16 crystals), and five elements' mean surface energies within 21% of measurement; compounds' are untested."}, "notes": ["The surface stress is rough: in our test on one face of a metal, it went from 0.8 to 1.9 N/m with the mesh and the thickness.", "The cut breaks 20.7 Y–Al (3.10 to 3.17 Å), 13.8 Y–Ir (2.97 Å), 6.9 Ir–Al (2.68 Å) and 6.9 Y–Y (3.61 Å) bonds per nm², for the two new faces together.", "The slab is bare and stoichiometric. A learned potential (PET-OMat) chose its cut and starting positions, from which r²SCAN relaxed it. A reconstruction may have been missed, and no other thickness was tried.", "The values leave out spin–orbit coupling."], "structure": {"cell": {"a": 6.872, "b": 4.218, "c": 7.904}, "sites": [["Y", "4c", 0.0313, 0.25, 0.1794], ["Ir", "4c", 0.27, 0.25, 0.8794], ["Al", "4c", 0.1386, 0.25, 0.5603]], "relaxed_in": "r²SCAN", "starting_structure": "a calculated one from the Materials Cloud three-dimensional crystals database, as copied in the data set Massive Atomic Diversity", "slab": {"atoms": 24, "thickness_A": 15.8, "surface_cell": {"a": 4.22, "b": 6.87, "gamma": 90.0}}}, "values": {"surface_energy_J_per_m2": 1.64, "work_function_eV": 3.03, "tensile_surface_stress_averaged_over_directions_N_per_m": 1.2, "outer_atoms_move_out_from_slab_middle_A": {"Y": -0.04}}, "ground_state": {"method": "r²SCAN", "program": "dft", "energy_above_hull_meV_per_atom": 0, "magnetic_order": "none"}, "run_times": {"this_property": ["The learned potential PET-OMat, first guess at the structure, which DFT may not use (12 atoms): 9 s on 4 vCPUs (AMD EPYC).", "The learned potential PET-OMat, screening and relaxations of candidate slabs, 3 runs (at most 112 atoms): from 40 s (1 face) to 3.0 min (13 faces) on 16 vCPUs (AMD EPYC), summing to 4.7 min.", "r²SCAN relaxation in a fixed cell, 3 runs (cell with vacuum): from 25 s (24 atoms, 45 k-points, 5 steps) to 52 s (24 atoms, 54 k-points, 5 steps) on 16 vCPUs (AMD EPYC), summing to 2.1 min.", "r²SCAN single point, 6 runs: from 12 s (12 atoms, 910 k-points) to 55 s (36 atoms, 78 k-points, cell with vacuum) on 16 vCPUs (AMD EPYC), summing to 3.0 min.", "Together these used 2.6 vCPU-hours.", "These runs were for 3 cuts of its faces together."]}}